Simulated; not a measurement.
{"material": "I4/mmm In(001) on P2₁ AsS₂(100)", "family": "metals on semiconductors and insulators", "design": {"substrate": "AsS2", "film": "In", "fit": 1}, "method": "One abrupt interface between two stoichiometric slabs in vacuum, at 0 K, with the film strained to the substrate. Indices are on the axes of each space group's standard setting. Each crystal was relaxed beforehand in r²SCAN+rVV10 in VASP. The learned potential PET-MAD ranked its faces and endings, and with D3 chose the arrangement, and but for magnetic metals and some other magnets set the film's thinning and inner displacements and each slab's far face, which DFT holds as they are. r²SCAN+rVV10 in our DFT code (PAW, 480 eV, dipole correction) relaxed up to 6 Å on each side of the interface, and the same atoms of each slab alone, for up to three pairs of endings. The values are those of the pair with the highest work of separation less the cost of its two cuts, which is the potential's less what the bare slabs gain in DFT. Band edges are those of the unstrained bulk crystals in HSE06, plus any spin–orbit shift from r²SCAN in VASP, lined up by the atoms' potentials in each slab's middle, and followed to the interface along any field there.", "check_against_measurements": {"summary": "The barriers were compared with published measurements on 249 pairs, whatever face was measured and with a pair's two barriers related by its measured gap, and were 0.45 eV off for electrons and 0.53 for holes (root mean square), with the largest misses on wide gaps. Their differences between two substrates under one metal beat predicting none, though for electrons only narrowly without the gaps of over 5 eV, but those between two metals on one substrate didn't: they were 0.44 eV off against 0.38, though 70% of those measured at 0.2 eV or more had the right sign. The works were compared with those of 62 pairs, mostly from liquid drops on ceramics or glass and then raised by 28% (the median by which the solid metals' calculated surface energies exceed their liquids' measured surface tensions), and were 0.76 J/m² too high on average, most of all on nitrides, SiC and diamond, and their differences were worse than predicting none (1.04 against 0.54 J/m²). The dipole is unchecked. Where two metals' barriers were calculated to differ by 0.65 eV or more, the measured difference was typically a third of that, so a ranking of metals is the calculation's, and may not hold in real contacts. The 25 electron barriers that were calculated at 0.6 eV or less, with 1.5 eV or more for holes, were 0.5 eV too low on average. About a fifth of the library was added after this comparison: most of its magnets, ordered alloys and semimetals, every crystal of over 24 atoms, and those with Pr, Nd or a noble gas. Eleven electron barriers with those metals, seven of them Cr's, were then 0.77 eV off, or 0.43 without Cr on BN, which was 2.2 eV too low. Three more were stopped unfinished.", "properties": {"electron barrier": {"bar": "missed, with an error in a change of substrate of 0.63 eV, against a bar of 0.40 and 1.31 for predicting no change", "least_change_taken_as_resolved": "0.65 eV"}, "hole barrier": {"bar": "missed, with an error in a change of substrate of 0.80 eV, against a bar of 0.40 and 1.71 for predicting no change", "least_change_taken_as_resolved": "0.8 eV"}}, "failed": {"a barrier's change between two metals on one substrate": "an error of 0.44 eV, against a bar of 0.40 and 0.38 for predicting no change", "work of separation": "an error in a change of 1.04 J/m², against a bar of 0.45 and 0.54 for predicting no change"}}, "warnings": ["Nothing tests how far the two crystals would react in time, or whether this interface could be grown. Other faces, endings or oxygen contents can give very different values."], "caution": "Some of these results are doubtful; see the notes after them.", "substrate": {"formula": "AsS2", "space_group": "P2_1", "face": "(100)", "cells_in_the_ending": 1, "outer_planes_before_relaxing": "As, S₂ at 1.5 Å, S₂ at 1.9 Å, AsS₂ at 2.3 Å", "on_the_relaxed_bare_face": "each element's outermost atom lies at a depth of 0.0 Å for As and 0.8 Å for S", "hse06_gap_eV": 2.05, "r2scan_rvv10_gap_without_spin_orbit_coupling_eV": 1.44, "spin_orbit_coupling_included": true, "bare_ionisation_energy_eV": 5.92, "bare_electron_affinity_eV": 3.86}, "film": {"formula": "In", "space_group": "I4/mmm", "face": "(001)", "cells_in_the_ending": 1, "outer_planes_before_relaxing": "In, In at 2.4 Å", "note": "The lattice lengths are the unstrained crystal's, and the bare levels the strained film's.", "bare_work_function_eV": 4.02}, "fit": "15 cells of In(001) on 2 of AsS₂(100), with [100] along [010], in 158.8 Å² and 267 atoms; the film is strained by +0.8% and −3.9% in the plane and +3.7% along its normal", "values": {"electron_barrier_eV": 0.48, "hole_barrier_eV": 1.57, "work_of_separation_J_per_m2": 0.56, "shortest_distance_across_A": 2.59, "interface_dipole_eV": -0.33}, "standard_errors": {}, "definitions": {"electron_barrier_eV": "The substrate's conduction edge less the Fermi level.", "hole_barrier_eV": "The Fermi level less the substrate's valence edge.", "work_of_separation_J_per_m2": "The energy to part the interface into two relaxed slabs, with the film still strained.", "shortest_distance_across_A": "The shortest distance between an atom of the substrate and one of the film.", "interface_dipole_eV": "How far joining raises the film's levels against the substrate's, from where a common vacuum level puts them."}, "search": ["the learned potential PET-MAD, with D3's dispersion, relaxed 32 placings, and has a work of separation of 0.59 J/m² for this one", "AsS₂ ends, before relaxing and in one cell of its face, in As, S₂ at 1.5 Å, S₂ at 1.9 Å, AsS₂ at 2.3 Å"], "other_endings": [], "bonding": "shortest distance across 2.59 Å (In–S, the film's atom first); contacts within 1.17 times their covalent radii and 0.7 Å of both atoms' shortest: In–S 5.0 per nm² at 2.59–2.87 Å, In–As 3.8 per nm² at 2.76–2.96 Å", "structure": {"cell_A": [[0.0, 9.996, 0.0], [-15.884, 0.0, 0.0], [0.0, 0.0, 53.76]], "symbols": "As S S S S S As S As S S As As S S As S As S S S S S As As S S S S S As S As S S As As S S As S As S S S S S As As S S S S S As S As S S As As S S As S As S S S S S As As S S S S S As S As S S As As S S As S As S S S S S As As S S S S S As S As S S As As S S As S As S S S S S As As S S S S S As S As S S As As S S As S As S S S S S As As S S S S S As S As S S As As S S As S As S S S S S As As S S S S S As S As S S As As S S As S As S S S S S As In In In In In In In In In In In In In In In In In In In In In In In In In In In In In In In In In In In In In In In In In In In In In In In In In In In In In In In In In In In In In In In In In In In In In In In In In In In", "substrate_atoms": 192, "positions_from_the_learned_potential_A": [[-4.92, 2.95, 7.44], [-2.97, 2.15, 8.41], [-6.66, 2.42, 8.86], [-4.66, 5.03, 8.25], [-1.13, 5.02, 8.59], [-3.2, 0.19, 8.91], [-0.98, 7.23, 9.09], [-6.62, 0.41, 9.21], [-3.02, 4.83, 9.89], [-2.87, 7.08, 10.35], [-7.15, 7.19, 10.54], [-4.8, 0.03, 10.61], [-7.01, 5.04, 11.15], [-4.72, 2.14, 11.36], [-1.16, 2.11, 11.37], [-0.93, 9.88, 11.71], [-5.16, 5.27, 12.51], [-2.96, 2.12, 12.85], [-0.74, 4.97, 12.78], [-2.75, 9.89, 13.13], [-7.07, 9.88, 13.14], [-5.18, 7.08, 13.45], [-0.79, 6.78, 13.68], [-6.97, 2.05, 13.72], [-6.86, 7.04, 15.05], [-5.1, 1.79, 15.09], [-0.71, 2.08, 15.33], [-6.76, 4.88, 15.64], [-3.14, 4.89, 15.64], [-5.16, 9.94, 15.96], [-2.92, 7.11, 15.98], [-0.76, 0.23, 16.18], [-4.97, 4.86, 17.08], [-4.73, 7.08, 17.46], [-1.15, 7.11, 17.47], [-6.86, 9.95, 17.57], [-1.03, 4.95, 18.06], [-6.74, 2.11, 18.16], [-3.16, 2.08, 18.17], [-2.92, 9.86, 18.56], [-7.13, 5.23, 19.45], [-4.97, 2.12, 19.65], [-2.73, 4.94, 19.67], [-4.74, 9.89, 19.99], [-1.13, 9.88, 19.99], [-7.18, 7.08, 20.3], [-2.79, 6.78, 20.54], [-1.03, 2.05, 20.58], [-0.92, 7.04, 21.91], [-7.1, 1.79, 21.95], [-2.71, 2.08, 22.19], [-0.82, 4.88, 22.49], [-5.14, 4.89, 22.5], [-7.15, 9.94, 22.81], [-4.92, 7.11, 22.84], [-2.76, 0.23, 23.04], [-6.96, 4.86, 23.93], [-6.73, 7.08, 24.32], [-3.15, 7.11, 24.33], [-0.92, 9.95, 24.43], [-3.03, 4.95, 24.92], [-0.79, 2.11, 25.01], [-5.16, 2.08, 25.03], [-4.92, 9.86, 25.41], [-1.19, 5.23, 26.31], [-6.96, 2.12, 26.5], [-4.73, 4.94, 26.53], [-6.74, 9.89, 26.84], [-3.12, 9.88, 26.85], [-1.24, 7.08, 27.16], [-4.79, 6.78, 27.4], [-3.03, 2.05, 27.44], [-2.92, 7.04, 28.77], [-1.16, 1.79, 28.81], [-4.71, 2.08, 29.04], [-2.81, 4.87, 29.32], [-7.14, 4.86, 29.41], [-1.23, 9.93, 29.66], [-6.89, 7.08, 29.75], [-4.77, 0.22, 29.88], [-0.97, 4.78, 30.69], [-0.74, 6.99, 31.17], [-5.1, 7.04, 31.25], [-2.92, 9.92, 31.25], [-4.97, 4.88, 31.77], [-2.85, 2.08, 31.88], [-7.07, 2.17, 31.92], [-6.71, 9.93, 32.2], [-2.98, 5.06, 33.04], [-1.05, 2.13, 33.24], [-6.44, 4.81, 33.6], [-0.83, 9.87, 33.64], [-5.08, 9.86, 33.66], [-2.86, 6.92, 33.9], [-6.25, 6.66, 34.49], [-4.24, 6.62, 35.69], [-12.87, 2.95, 7.44], [-10.91, 2.15, 8.41], [-14.61, 2.42, 8.86], [-12.6, 5.03, 8.25], [-9.08, 5.02, 8.59], [-11.14, 0.19, 8.91], [-8.93, 7.23, 9.09], [-14.56, 0.41, 9.21], [-10.96, 4.83, 9.89], [-10.81, 7.08, 10.35], [-15.1, 7.19, 10.54], [-12.75, 0.03, 10.61], [-14.95, 5.04, 11.15], [-12.66, 2.14, 11.36], [-9.11, 2.11, 11.37], [-8.87, 9.88, 11.71], [-13.11, 5.27, 12.51], [-10.9, 2.12, 12.85], [-8.68, 4.97, 12.78], [-10.69, 9.89, 13.13], [-15.01, 9.88, 13.14], [-13.12, 7.08, 13.45], [-8.73, 6.78, 13.68], [-14.91, 2.05, 13.72], [-14.8, 7.04, 15.05], [-13.04, 1.79, 15.09], [-8.65, 2.08, 15.33], [-14.7, 4.88, 15.64], [-11.09, 4.89, 15.64], [-13.1, 9.94, 15.96], [-10.86, 7.11, 15.98], [-8.7, 0.23, 16.18], [-12.91, 4.86, 17.08], [-12.67, 7.08, 17.46], [-9.09, 7.11, 17.47], [-14.8, 9.95, 17.57], [-8.97, 4.95, 18.06], [-14.68, 2.11, 18.16], [-11.1, 2.08, 18.17], [-10.87, 9.86, 18.56], [-15.07, 5.23, 19.45], [-12.91, 2.12, 19.65], [-10.68, 4.94, 19.67], [-12.69, 9.89, 19.99], [-9.07, 9.88, 19.99], [-15.12, 7.08, 20.3], [-10.73, 6.78, 20.54], [-8.97, 2.05, 20.58], [-8.86, 7.04, 21.91], [-15.04, 1.79, 21.95], [-10.65, 2.08, 22.19], [-8.76, 4.88, 22.49], [-13.09, 4.89, 22.5], [-15.1, 9.94, 22.81], [-12.86, 7.11, 22.84], [-10.7, 0.23, 23.04], [-14.91, 4.86, 23.93], [-14.67, 7.08, 24.32], [-11.09, 7.11, 24.33], [-8.86, 9.95, 24.43], [-10.97, 4.95, 24.92], [-8.74, 2.11, 25.01], [-13.1, 2.08, 25.03], [-12.86, 9.86, 25.41], [-9.13, 5.23, 26.31], [-14.91, 2.12, 26.5], [-12.67, 4.94, 26.53], [-14.69, 9.89, 26.84], [-11.07, 9.88, 26.85], [-9.18, 7.08, 27.16], [-12.73, 6.78, 27.4], [-10.97, 2.05, 27.44], [-10.86, 7.04, 28.77], [-9.1, 1.79, 28.81], [-12.65, 2.08, 29.04], [-10.75, 4.9, 29.43], [-15.03, 4.87, 29.29], [-9.16, 9.96, 29.71], [-14.84, 7.08, 29.7], [-12.69, 0.25, 29.95], [-8.95, 4.86, 30.84], [-8.62, 7.07, 31.27], [-13.16, 7.1, 31.31], [-10.85, 0.01, 31.31], [-12.96, 4.97, 31.89], [-10.73, 2.17, 31.92], [-15.15, 2.07, 31.8], [-14.62, 9.98, 32.55], [-11.19, 5.34, 33.36], [-8.91, 2.17, 33.3], [-14.74, 4.78, 33.47], [-8.69, 9.94, 33.63], [-13.25, 0.61, 34.21], [-10.99, 7.33, 33.77], [-14.8, 6.53, 34.58], [-11.37, 7.59, 36.01], [-7.2, 2.67, 46.32], [-5.61, 4.33, 43.9], [-7.2, 2.68, 41.5], [-5.4, 4.27, 38.7], [-7.7, 2.82, 36.7], [-4.02, 2.67, 46.32], [-2.43, 4.33, 43.9], [-4.02, 2.68, 41.5], [-2.38, 4.4, 39.01], [-5.29, 1.61, 35.49], [-0.85, 2.67, 46.32], [-15.14, 4.33, 43.9], [-0.84, 2.68, 41.5], [-15.12, 4.23, 39.07], [-0.66, 2.68, 36.72], [-13.55, 2.67, 46.32], [-11.96, 4.33, 43.9], [-13.55, 2.68, 41.5], [-11.89, 4.07, 39.04], [-13.83, 2.98, 35.44], [-10.38, 2.67, 46.32], [-8.79, 4.33, 43.9], [-10.38, 2.68, 41.5], [-8.72, 4.27, 39.37], [-11.0, 2.48, 36.28], [-7.2, 6.0, 46.32], [-5.61, 7.66, 43.9], [-7.2, 6.01, 41.5], [-5.48, 7.54, 39.17], [-7.21, 6.04, 37.0], [-4.02, 6.0, 46.32], [-2.43, 7.66, 43.9], [-4.02, 6.01, 41.5], [-2.34, 7.67, 39.11], [-3.38, 3.83, 35.93], [-0.85, 6.0, 46.32], [-15.14, 7.66, 43.9], [-0.84, 6.01, 41.5], [-15.12, 7.56, 39.01], [-1.01, 6.26, 36.33], [-13.55, 6.0, 46.32], [-11.96, 7.66, 43.9], [-13.55, 6.01, 41.5], [-11.94, 7.64, 39.19], [-13.47, 5.78, 36.87], [-10.38, 6.0, 46.32], [-8.79, 7.66, 43.9], [-10.38, 6.01, 41.5], [-8.86, 7.68, 39.11], [-10.0, 5.23, 36.64], [-7.2, 9.33, 46.32], [-5.61, 1.0, 43.9], [-7.2, 9.34, 41.5], [-5.57, 1.17, 39.14], [-6.92, 9.3, 37.06], [-4.02, 9.33, 46.32], [-2.43, 1.0, 43.9], [-4.02, 9.34, 41.5], [-2.38, 1.13, 39.05], [-3.78, 9.26, 36.81], [-0.85, 9.33, 46.32], [-15.14, 1.0, 43.9], [-0.84, 9.34, 41.5], [-15.09, 0.94, 39.1], [-0.76, 9.49, 36.43], [-13.55, 9.33, 46.32], [-11.96, 1.0, 43.9], [-13.55, 9.34, 41.5], [-12.03, 0.87, 38.78], [-13.62, 9.3, 36.53], [-10.38, 9.33, 46.32], [-8.79, 1.0, 43.9], [-10.38, 9.34, 41.5], [-8.89, 1.0, 39.1], [-9.7, 9.82, 36.17]], "relaxed_positions_A": [[-4.92, 2.95, 7.44], [-2.97, 2.15, 8.41], [-6.66, 2.42, 8.86], [-4.66, 5.03, 8.25], [-1.13, 5.02, 8.59], [-3.2, 0.19, 8.91], [-0.98, 7.23, 9.09], [-6.62, 0.41, 9.21], [-3.02, 4.83, 9.89], [-2.87, 7.08, 10.35], [-7.15, 7.19, 10.54], [-4.8, 0.03, 10.61], [-7.01, 5.04, 11.15], [-4.72, 2.14, 11.36], [-1.16, 2.11, 11.37], [-0.93, 9.88, 11.71], [-5.16, 5.27, 12.51], [-2.96, 2.12, 12.85], [-0.74, 4.97, 12.78], [-2.75, 9.89, 13.13], [-7.07, 9.88, 13.14], [-5.18, 7.08, 13.45], [-0.79, 6.78, 13.68], [-6.97, 2.05, 13.72], [-6.86, 7.04, 15.05], [-5.1, 1.79, 15.09], [-0.71, 2.08, 15.33], [-6.76, 4.88, 15.64], [-3.14, 4.89, 15.64], [-5.16, 9.94, 15.96], [-2.92, 7.11, 15.98], [-0.76, 0.23, 16.18], [-4.97, 4.86, 17.08], [-4.73, 7.08, 17.46], [-1.15, 7.11, 17.47], [-6.86, 9.95, 17.57], [-1.03, 4.95, 18.06], [-6.74, 2.11, 18.16], [-3.16, 2.08, 18.17], [-2.92, 9.86, 18.56], [-7.13, 5.23, 19.45], [-4.97, 2.12, 19.65], [-2.73, 4.94, 19.67], [-4.74, 9.89, 19.99], [-1.13, 9.88, 19.99], [-7.18, 7.08, 20.3], [-2.79, 6.78, 20.54], [-1.03, 2.05, 20.58], [-0.92, 7.04, 21.91], [-7.1, 1.79, 21.95], [-2.71, 2.08, 22.19], [-0.82, 4.88, 22.49], [-5.14, 4.89, 22.5], [-7.15, 9.94, 22.81], [-4.92, 7.11, 22.84], [-2.76, 0.23, 23.04], [-6.96, 4.86, 23.93], [-6.73, 7.08, 24.32], [-3.15, 7.11, 24.33], [-0.92, 9.95, 24.43], [-3.03, 4.95, 24.92], [-0.79, 2.11, 25.01], [-5.16, 2.08, 25.03], [-4.92, 9.86, 25.41], [-1.19, 5.23, 26.31], [-6.96, 2.12, 26.5], [-4.73, 4.94, 26.53], [-6.74, 9.89, 26.84], [-3.12, 9.88, 26.85], [-1.24, 7.08, 27.16], [-4.79, 6.78, 27.4], [-3.03, 2.05, 27.44], [-2.92, 7.04, 28.77], [-1.16, 1.79, 28.81], [-4.71, 2.08, 29.04], [-2.8, 4.86, 29.29], [-7.13, 4.89, 29.37], [-1.22, 9.93, 29.67], [-6.86, 7.1, 29.75], [-4.78, 0.2, 29.85], [-0.97, 4.8, 30.69], [-0.77, 7.01, 31.14], [-5.07, 7.04, 31.21], [-2.94, 9.91, 31.25], [-4.94, 4.85, 31.69], [-2.88, 2.07, 31.87], [-7.1, 2.15, 31.87], [-6.73, 9.92, 32.24], [-2.98, 5.07, 32.97], [-1.06, 2.11, 33.24], [-6.45, 4.79, 33.47], [-0.83, 9.87, 33.59], [-5.09, 9.91, 33.68], [-2.87, 6.92, 33.88], [-6.29, 6.66, 34.34], [-4.32, 6.62, 35.63], [-12.87, 2.95, 7.44], [-10.91, 2.15, 8.41], [-14.61, 2.42, 8.86], [-12.6, 5.03, 8.25], [-9.08, 5.02, 8.59], [-11.14, 0.19, 8.91], [-8.93, 7.23, 9.09], [-14.56, 0.41, 9.21], [-10.96, 4.83, 9.89], [-10.81, 7.08, 10.35], [-15.1, 7.19, 10.54], [-12.75, 0.03, 10.61], [-14.95, 5.04, 11.15], [-12.66, 2.14, 11.36], [-9.11, 2.11, 11.37], [-8.87, 9.88, 11.71], [-13.11, 5.27, 12.51], [-10.9, 2.12, 12.85], [-8.68, 4.97, 12.78], [-10.69, 9.89, 13.13], [-15.01, 9.88, 13.14], [-13.12, 7.08, 13.45], [-8.73, 6.78, 13.68], [-14.91, 2.05, 13.72], [-14.8, 7.04, 15.05], [-13.04, 1.79, 15.09], [-8.65, 2.08, 15.33], [-14.7, 4.88, 15.64], [-11.09, 4.89, 15.64], [-13.1, 9.94, 15.96], [-10.86, 7.11, 15.98], [-8.7, 0.23, 16.18], [-12.91, 4.86, 17.08], [-12.67, 7.08, 17.46], [-9.09, 7.11, 17.47], [-14.8, 9.95, 17.57], [-8.97, 4.95, 18.06], [-14.68, 2.11, 18.16], [-11.1, 2.08, 18.17], [-10.87, 9.86, 18.56], [-15.07, 5.23, 19.45], [-12.91, 2.12, 19.65], [-10.68, 4.94, 19.67], [-12.69, 9.89, 19.99], [-9.07, 9.88, 19.99], [-15.12, 7.08, 20.3], [-10.73, 6.78, 20.54], [-8.97, 2.05, 20.58], [-8.86, 7.04, 21.91], [-15.04, 1.79, 21.95], [-10.65, 2.08, 22.19], [-8.76, 4.88, 22.49], [-13.09, 4.89, 22.5], [-15.1, 9.94, 22.81], [-12.86, 7.11, 22.84], [-10.7, 0.23, 23.04], [-14.91, 4.86, 23.93], [-14.67, 7.08, 24.32], [-11.09, 7.11, 24.33], [-8.86, 9.95, 24.43], [-10.97, 4.95, 24.92], [-8.74, 2.11, 25.01], [-13.1, 2.08, 25.03], [-12.86, 9.86, 25.41], [-9.13, 5.23, 26.31], [-14.91, 2.12, 26.5], [-12.67, 4.94, 26.53], [-14.69, 9.89, 26.84], [-11.07, 9.88, 26.85], [-9.18, 7.08, 27.16], [-12.73, 6.78, 27.4], [-10.97, 2.05, 27.44], [-10.86, 7.04, 28.77], [-9.1, 1.79, 28.81], [-12.65, 2.08, 29.04], [-10.75, 4.9, 29.4], [-15.02, 4.9, 29.27], [-9.15, 9.94, 29.7], [-14.82, 7.1, 29.71], [-12.69, 0.24, 29.95], [-8.94, 4.88, 30.81], [-8.64, 7.08, 31.24], [-13.13, 7.1, 31.3], [-10.83, 0.01, 31.32], [-12.97, 4.95, 31.88], [-10.74, 2.17, 31.89], [-15.16, 2.11, 31.78], [-14.61, 10.0, 32.45], [-11.17, 5.31, 33.32], [-8.91, 2.17, 33.29], [-14.75, 4.81, 33.41], [-8.73, 9.95, 33.65], [-13.18, 0.6, 34.07], [-10.97, 7.29, 33.78], [-14.85, 6.58, 34.5], [-11.44, 7.57, 36.02], [-7.15, 2.61, 46.45], [-5.56, 4.27, 44.03], [-7.15, 2.62, 41.63], [-5.51, 4.25, 38.83], [-7.82, 2.88, 36.69], [-3.97, 2.61, 46.45], [-2.39, 4.27, 44.03], [-3.97, 2.62, 41.63], [-2.43, 4.42, 39.16], [-5.34, 1.63, 35.59], [-0.8, 2.61, 46.45], [-15.09, 4.27, 44.03], [-0.8, 2.62, 41.63], [-15.17, 4.17, 39.14], [-0.66, 2.64, 36.73], [-13.5, 2.61, 46.45], [-11.92, 4.27, 44.03], [-13.5, 2.62, 41.63], [-11.93, 4.03, 39.11], [-13.85, 2.92, 35.43], [-10.33, 2.61, 46.45], [-8.74, 4.27, 44.03], [-10.33, 2.62, 41.63], [-8.69, 4.21, 39.47], [-11.0, 2.61, 36.23], [-7.15, 5.94, 46.45], [-5.56, 7.61, 44.03], [-7.15, 5.95, 41.63], [-5.52, 7.54, 39.24], [-7.18, 6.04, 36.88], [-3.97, 5.94, 46.45], [-2.39, 7.61, 44.03], [-3.97, 5.95, 41.63], [-2.35, 7.67, 39.19], [-3.43, 3.85, 36.18], [-0.8, 5.94, 46.45], [-15.09, 7.61, 44.03], [-0.8, 5.95, 41.63], [-15.11, 7.48, 39.06], [-1.05, 6.25, 36.3], [-13.5, 5.94, 46.45], [-11.92, 7.61, 44.03], [-13.5, 5.95, 41.63], [-11.92, 7.65, 39.28], [-13.53, 5.76, 36.78], [-10.33, 5.94, 46.45], [-8.74, 7.61, 44.03], [-10.33, 5.95, 41.63], [-8.79, 7.63, 39.24], [-10.01, 5.37, 36.89], [-7.15, 9.28, 46.45], [-5.56, 0.94, 44.03], [-7.15, 9.28, 41.63], [-5.6, 1.04, 39.18], [-6.96, 9.2, 36.91], [-3.97, 9.28, 46.45], [-2.39, 0.94, 44.03], [-3.97, 9.28, 41.63], [-2.37, 1.1, 39.1], [-3.77, 9.23, 36.8], [-0.8, 9.28, 46.45], [-15.09, 0.94, 44.03], [-0.8, 9.28, 41.63], [-15.05, 0.86, 39.21], [-0.77, 9.46, 36.38], [-13.5, 9.28, 46.45], [-11.92, 0.94, 44.03], [-13.5, 9.28, 41.63], [-12.0, 0.82, 38.73], [-13.64, 9.36, 36.43], [-10.33, 9.28, 46.45], [-8.74, 0.94, 44.03], [-10.33, 9.28, 41.63], [-8.86, 0.91, 39.22], [-9.79, 9.85, 36.32]], "largest_force_eV_per_A": 0.037}, "notes_on_the_results": {"known_limit": "Against measurements of liquid metals on crystals with a gap, this method's works of separation did worse than predicting no change. They are those of ideal, clean faces, and can be many times the measured ones, above all on diamond, SiC and nitrides. ", "warnings": ["The joined cell has rearranged, moving an atom of As in AsS₂ by 1.6 Å and an atom of In in In by 2.2 Å, and another search could end elsewhere.", "The crystals have begun to react or mix, and the values include that. These atoms have lost at least half of their shortest bonds to their own crystal, and are bonded to the other: 1 S of AsS₂ (from As to In), 1 As of AsS₂ (from S to In) and 1 In of In (from In to S).", "The calculated cell of In differs in shape from its measured one by over 5%, so the fit and the strains may not be the real crystal's."]}, "run_times": ["structure search with the learned potential PET-MAD and D3 (267 atoms): 720 s on 16 vCPUs (AMD EPYC).", "r²SCAN+rVV10 potentials and edges of a bulk crystal in our DFT code (24 atoms): 21 s on 16 vCPUs (Intel Xeon).", "HSE06 band edges of a bulk crystal in our DFT code (24 atoms): 20 s on 16 vCPUs (AMD EPYC).", "r²SCAN+rVV10 relaxation of a slab in our DFT code, 3 runs (75 to 267 atoms): 105 to 982 s each on 16 vCPUs (AMD EPYC).", "r²SCAN+rVV10 single point of a slab in our DFT code (267 atoms): 319 s on 60 vCPUs (AMD EPYC).", "r²SCAN+rVV10 single point of a slab in our DFT code, 2 runs (75 to 192 atoms): 74 to 442 s each on 16 vCPUs (AMD EPYC, Intel Xeon)."]}